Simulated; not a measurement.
{"formula": "V4Ru5Zn", "space_group": "P4/mmm", "property": "Bader charges", "method": {"name": "r²SCAN, with Bader's analysis of the density", "program": "our DFT code", "known_error": "In our tests on over 100 crystals, our DFT code's and VASP's mean charges of an element differed by 0.01 e in the median, and by about 0.3 e at most, in perchlorates, where our DFT code's match a calculation with all the electrons."}, "notes": ["Sites are numbered by element in the order of the structure's list, and are given only where an element's atoms differ by 0.05 e or more.", "A Bader charge is not an oxidation state: in a salt it's usually smaller, and in an alloy it also counts how the atoms share the space.", "Our own script averages the atoms' charges, and gives any maximum of the density on a bond between two like atoms of a non-metal or metalloid to those atoms.", "Electrons between the atoms, as in an electride, count as an atom's unless the density has a maximum there."], "caution": "The crystal's structure or ground state is in some doubt; see the notes after the results.", "structure": {"cell": {"a": 2.99, "c": 14.962}, "sites": [["V", "2g", 0, 0, 0.1009], ["V", "2g", 0, 0, 0.3059], ["Ru", "1c", 0.5, 0.5, 0], ["Ru", "2h", 0.5, 0.5, 0.1977], ["Ru", "2h", 0.5, 0.5, 0.3935], ["Zn", "1b", 0, 0, 0.5]], "relaxed_in": "r²SCAN", "starting_structure": "a calculated one from the Open Quantum Materials Database"}, "values": {"mean_charges_e": {"V": 1.15, "Ru": -0.97, "Zn": 0.25}, "charges_of_unlike_sites_e": {"Ru1": -1.1, "Ru2": -1.06, "Ru3": -0.81}, "mean_basin_volumes_Å3": {"V": 9.1, "Ru": 17.2, "Zn": 11.3}}, "ground_state": {"method": "r²SCAN", "program": "our DFT code", "energy_above_hull_meV_per_atom": 19, "magnetic_order": "ferromagnetic", "kind_of_order_is_decided_in_this_method": false}, "notes_on_the_results": {"notes": ["The remaining notes are on the crystal's structure and ground state.", "The magnetic order is undecided, since the lowest states are too close to rank with confidence. DFT often gives a metal weak moments that the real one lacks, so this one's may not be real."]}, "run_times": {"this_property": ["Our DFT code, r²SCAN single point with Bader charges (10 atoms, 676 k-points, spin-polarised): 96 s on 4 vCPUs (AMD EPYC)."]}}